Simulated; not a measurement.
{"formula": "CsZnMnCl5", "space_group": "C2/c", "property": "relaxed structure and formation energy", "method": {"name": "r²SCAN+U+rVV10 (U = 1.7 eV on Mn)", "program": "dft", "known_error": "On oxides and halides with a U in our tests, it missed measured formation enthalpies by 0.03 eV per atom and volumes by 2% on average. Its competing phases and elements may have used any of our builds. Put on one zero, their energies agreed within 0.13 meV per atom in nine of ten, but about one magnetic run in fifty ended in another state."}, "notes": ["A learned potential took the relaxation's first steps, and DFT finished it. No distortion of lower symmetry was looked for, except any that an order of spins or orbitals brings, so the crystal may be unstable against one.", "The hull is built from a list of measured and predicted phases of these elements, in the same method. Most of those were relaxed by a learned potential and then loosely by DFT, which in a few left the potential's cell as it was.", "The energies of the metals with a U, and of O₂, F₂ and Cl₂, each have a shift that is fitted to measured formation enthalpies.", "A label such as Cl1 counts that element's sites, in the structure's order.", "The formation energy is relative to bcc Cs, hcp Zn, Mn's fitted energy and Cl₂'s fitted energy.", "Our list of phases has no other structure of this formula, so none was compared.", "Its gap is called direct or indirect in the zone of the magnetic cell, which is twice as large as the crystal's primitive cell and folds its bands.", "In our tests on five chlorides and bromides, the gap in r²SCAN with a U was up to 1.5 eV too narrow.", "r²SCAN+U+rVV10 can choose the wrong magnetic order, or give one to a crystal that really has none."], "values": {"formation_energy_eV_per_atom": -1.702, "energy_above_hull_meV_per_atom": 43, "band_gap_eV": 4.11, "gap_is_direct": false, "least_direct_gap_eV": 4.26, "density_g_per_cm3": 3.21, "volume_Å3_per_atom": 27.82, "magnetic_order": "antiferromagnetic", "kind_of_order_is_decided_in_this_method": true, "net_moment_μB_per_formula_unit": 0.0, "dimensions_of_bonding": 3, "is_polar": false, "nearest_neighbours_Å": {"Zn–Cl": 2.27, "Mn–Cl": 2.42, "Cs–Cl": 3.31}, "neighbours": {"Cs": "9 Cl (7 at 3.31 to 3.52 and 2 at 3.95 Å)", "Zn": "4 Cl (2 at 2.27 and 2 at 2.29 Å) [ZnCl₄ tetrahedron, angles 104 to 113°]", "Mn": "6 Cl (2 at 2.42, 2 at 2.57 and 2 at 2.74 Å) [MnCl₆ octahedron, uneven bonds, angles 86 to 94°]", "Cl1": "2 Mn at 2.42 Å (143° apart) and 1 Cs at 3.37 Å", "Cl2": "1 Zn at 2.27 Å, 1 Mn at 2.57 Å (Zn–Cl–Mn 125°) and 2 Cs at 3.31 and 3.52 Å", "Cl3": "1 Zn at 2.29 Å, 1 Mn at 2.74 Å (Zn–Cl–Mn 141°) and 2 Cs at 3.39 and 3.95 Å"}, "lowest_mixture_of_other_formulas": [{"formula": "CsMnCl3", "space_group": "R-3m", "share_of_atoms": 0.625, "formation_energy_eV_per_atom": -1.982, "structure_is_from": "the Materials Project"}, {"formula": "ZnCl2", "space_group": "P4_2/nmc", "share_of_atoms": 0.375, "formation_energy_eV_per_atom": -1.349, "structure_is_from": "the Materials Project"}], "energy_above_that_mixture_meV_per_atom": 43}, "structure": {"cell": {"a": 8.85, "b": 11.838, "c": 9.155, "beta": 111.82}, "sites": [["Cs", "4e", 0, 0.3498, 0.25], ["Zn", "4e", 0, 0.6933, 0.25], ["Mn", "4a", 0, 0, 0], ["Cl", "4e", 0, 0.0652, 0.25], ["Cl", "8f", 0.1032, 0.1981, 0.6048], ["Cl", "8f", 0.1951, 0.4132, 0.9338]], "relaxed_in": "r²SCAN+U+rVV10 (U = 1.7 eV on Mn)", "before_relaxation": {"source": "a calculated one from the Alexandria database", "space_group": "C2/c", "cell": {"a": 9.093, "b": 12.051, "c": 9.308, "beta": 112.35}, "sites": [["Cs", "4e", 0, 0.3459, 0.25], ["Zn", "4e", 0, 0.6949, 0.25], ["Mn", "4a", 0, 0, 0], ["Cl", "4e", 0, 0.0599, 0.25], ["Cl", "8f", 0.0985, 0.1949, 0.6036], ["Cl", "8f", 0.1949, 0.4151, 0.9242]]}}, "notes_on_the_results": {"notes": ["Through its 4 Cl, Zn shares corners with 4 Mn. Through its 6 Cl, Mn shares corners with 4 Zn and 2 Mn (Mn–Cl–Mn 143°). That count leaves out Cs.", "Occupations of the d shells' natural orbitals, out of 1 for each spin, with U = 1.7 eV on Mn: Mn, majority 1.00 × 3, 0.99 × 2 and minority 0.11, 0.07, 0.03 × 2, 0.02."]}, "run_times": {"relaxation_and_ground_state": ["The learned potential PET-OMat, first guess at the structure, which DFT may not use (16 atoms): 8 s on 4 vCPUs (Intel Xeon).", "r²SCAN+U+rVV10 single point, 9 runs (spin-polarised): from 8 s (16 atoms, 16 k-points, light settings) to 18 s (16 atoms, 100 k-points) on 16 vCPUs, summing to 2.1 min.", "r²SCAN+U+rVV10 single point, 3 runs (16 atoms, spin-polarised, light settings): from 23 s to 27 s (both of those: 18 k-points) on 4 vCPUs (Intel Xeon), summing to 76 s.", "r²SCAN+U+rVV10 relaxation (16 atoms, 3×3×3 k-mesh, spin-polarised, 5 steps): 8 s on 16 vCPUs (AMD EPYC).", "r²SCAN+U+rVV10 single point with band energies, 2 runs (32 atoms, 48 k-points, spin-polarised): 50 s (bands at 56 k-points) and 88 s (bands at 20 k-points) on 16 vCPUs.", "Together these used 78 vCPU-minutes."]}}